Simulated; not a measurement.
{"formula": "Mg5Al", "space_group": "P1", "property": "optical response and colour of a metal", "method": {"name": "r²SCAN", "program": "dft", "known_error": "In our tests on 21 metals, its reflectance near 633 nm missed the measured one by 4 percentage points in the median, but by 19 to 28 in copper, TiN and AuAl₂, and in an earlier test by 38 in VN."}, "notes": ["The spectrum is that of independent particles, without local fields or spin–orbit coupling. The free electrons' damping isn't calculated, but taken as 0.1 eV. The transitions between bands are smeared by 0.1 eV, and their lifetimes, which would smooth peaks and dips, are left out.", "A reflectance is a flat surface's at normal incidence, and the colour is that of its mirror reflection in daylight. They and ε are means over polarisations. The film is free-standing and has that mean ε, and the sunlight is AM1.5G. The sphere is far smaller than the wavelength, and a value for a range is a mean over photon energy.", "The lowest plasmon is taken as the first energy at which ε₁ rises through zero with an ε₂ under 2, or under 5 if that zero is sharp. The strongest peak of energy loss can lie far higher. Over 8 eV ε₁ often grazes zero, so the plasmon can be many eV wide, and another zero could have counted. Its energy hasn't been tested against measurement."], "structure": {"cell": {"a": 3.137, "b": 5.946, "c": 7.368, "alpha": 104.92, "beta": 89.82, "gamma": 105.25}, "sites": [["Mg", "1a", 0, 0, 0], ["Mg", "1a", 0.0479, 0.1016, 0.6179], ["Mg", "1a", 0.3243, 0.6491, 0.6762], ["Mg", "1a", 0.3763, 0.7564, 0.268], ["Mg", "1a", 0.6592, 0.3204, 0.3332], ["Al", "1a", 0.7172, 0.4358, 0.9466]], "relaxed_in": "r²SCAN", "starting_structure": "a calculated one from the Alexandria database"}, "values": {"unscreened_plasma_energy_of_free_electrons_eV": 6.95, "least_unscreened_plasma_energy_over_polarisations_eV": 6.61, "polarisation_of_plasmon_and_onset": "none, as they are those of the mean ε", "lowest_plasmon_eV": 11.69, "interband_onset_eV": null, "reflectance_percent": {"450 nm": 90, "550 nm": 89, "633 nm": 89, "650 nm": 89}, "permittivity_at_633_nm": {"ε1": -34, "ε2": 13}, "interband_ε2": {"0.5 eV": 153, "0.75 eV": 154, "1 eV": 67, "1.25 eV": 39, "1.5 eV": 25, "2 eV": 11, "3 eV": 3.1, "5 eV": 0.6}, "plasmonic_quality_−ε1/ε2_at_633_nm": 2.7, "colour_CIELAB": {"L*": 96, "a*": 0, "b*": 0, "C*": 0}, "sunlight_absorbed_by_an_opaque_piece_percent": 11, "daylight_through_a_10_nm_film_percent": 20, "width_of_hyperbolic_range_eV": 0.0, "absorption_of_a_small_sphere_in_water_um2_per_um3": {"400 to 700 nm": 4.5, "700 to 1350 nm": 1.1}, "mean_interband_ε2_from_800_to_2500_nm": 85}, "ground_state": {"method": "r²SCAN", "program": "dft", "energy_above_hull_meV_per_atom": 31, "magnetic_order": "none"}, "notes_on_the_results": {"notes": ["The free electrons' plasma energy is 6.95 eV (7.3 at 32° from b, 6.9 along a and 6.6 at 44° from c). With the transitions between bands, the lowest plasmon lies at 11.69 eV, where the mean ε₁ rises through zero and ε₂, with the free electrons' part, is 0.06.", "The mean ε₂ of the transitions between bands is already over 1 at 0.3 eV, the lowest energy that is looked at, so no onset is given. But it falls under 1 higher up. Counting only energies below 5 eV, it stays there longest from 4.31 eV, and that stretch lasts up to 19 eV, as far as is looked. A clear window, in which it stays under 1 just above the plasmon, is looked for only where the plasmon lies under 5 eV.", "At 633 nm, depending on the polarisation, the reflectance runs from 88 to 90%, a contrast of 2 points.", "The absorption of a small sphere of it in water has no strong, clear peak between 0.5 and 5 eV, but rises to 194 μm² per μm³ by 5 eV. The sphere's plasmon needs ε₁ near −3.5 and a small ε₂.", "The remaining notes are on the crystal's structure and ground state.", "The crystal's structure is within 0.1 Å of space group Cm."]}, "run_times": {"this_property": ["r²SCAN single point with independent-particle optics (6 atoms, 560 k-points, 280-point k-mesh for the optics, 65 bands, k·p interpolation between the k-points): 42 s on 16 vCPUs (AMD EPYC)."]}}